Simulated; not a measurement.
{"formula": "CsNaHgSe2", "space_group": "Cmme", "property": "refractive index and optical absorption", "method": {"name": "r²SCAN+rVV10 by independent particles, moved to HSE06's gap, without excitons, local fields, phonons or spin–orbit coupling", "program": "dft", "known_error": "In our tests on 54 crystals with direct gaps over 1.2 eV, it missed the refractive index measured below the gap by 3% on average, while Abbe numbers were about a quarter too high, and absorption near the edge was often only half the measured."}, "notes": ["If p, d or f levels of Hg form a band edge, spin–orbit coupling mixes them, which can brighten a weak or forbidden transition, though not one that parity forbids, and can shrink the spread between polarisations.", "The onsets share the error of HSE06's gap. In our tests on 150 semiconductors to which it gave 1 to 4 eV, HSE06 missed the measured gap by 0.3 eV on average, and was up to about 1 eV too narrow in ionic ones.", "The remaining notes are on the crystal's structure and ground state.", "The gap in r²SCAN+rVV10 is typically 20 to 30% too narrow, by our tests."], "structure": {"cell": {"a": 6.649, "b": 15.11, "c": 6.452}, "sites": [["Cs", "4g", 0, 0.25, 0.2643], ["Na", "4a", 0.25, 0, 0], ["Hg", "4d", 0, 0, 0.5], ["Se", "8m", 0, 0.1183, 0.7595]], "relaxed_in": "r²SCAN+rVV10", "starting_structure": "a calculated one from the Alexandria database"}, "values": {"refractive_index_at_long_wavelengths": 2.17, "electronic_permittivity": 4.72, "refractive_index_at_589_nm": 2.31, "refractive_index_at_589_nm_by_polarisation": {"along a": 2.13, "along b": 2.44, "along c": 2.35}, "birefringence_at_long_wavelengths": 0.251, "birefringence_at_589_nm": 0.311, "abbe_number": 11, "onset_of_direct_absorption_at_1_per_μm_eV": 3.22, "onset_above_band_gap_eV": 0.36, "onset_of_direct_absorption_at_10_per_μm_eV": 3.6, "direct_absorption_at_589_nm_per_μm": 0, "efficiency_of_an_ideal_solar_cell_0.5_μm_thick_by_direct_absorption_percent": 2.5}, "ground_state": {"method": "r²SCAN+rVV10", "program": "dft", "energy_above_hull_meV_per_atom": 0, "magnetic_order": "none"}, "notes_on_the_results": {"notes": ["Every transition is moved up by 0.57 eV, which makes the least direct gap 2.98 eV, as in HSE06. The band gap in HSE06 is 2.86 eV, and without phonons nothing is absorbed between the two.", "The transition across r²SCAN+rVV10's least direct gap, at Γ, is forbidden or nearly so: its Kane energy 2|p|²/m is under 0.01 eV. The first transition at that point whose mean Kane energy is 1 eV or more lies 0.16 eV higher.", "Some polarisation reaches 1 per μm at 3.15 eV, and at 3.50 eV all of them do, a spread of 0.35 eV. By axis, it is first reached at 3.15 eV along a, 3.24 eV along b and 3.50 eV along c.", "Up to 10 eV, the mean ε₂, smoothed by 0.1 eV, has peaks of 9.0 at 5.3 eV, 5.8 at 6.4 eV and 4.0 at 7.7 eV.", "Sunlight (AM1.5G) offers 2.7 mA/cm² above the band gap of 2.86 eV, of which a film 500 nm thick on a mirror, with no reflection at its front, absorbs 1.1 by direct transitions. With only the radiative loss of a perfect absorber with that gap, a film's efficiency would be 2.5%."]}, "run_times": {"this_property": ["HSE06 single point with band energies (10 atoms, 36 k-points, bands at 6 k-points): 22 s on 16 vCPUs (AMD EPYC).", "r²SCAN+rVV10 single point with independent-particle optics (10 atoms, 75 k-points, 127 bands, k·p interpolation between the k-points): 79 s on 4 vCPUs (Intel Xeon).", "r²SCAN+rVV10 single point with independent-particle optics (10 atoms, 75 k-points, 1 k-point for the optics, 20 empty bands): 40 s on 4 vCPUs (Intel Xeon).", "Together these used 14 vCPU-minutes."]}}